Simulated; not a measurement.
{"property": "formation energy and charge levels of a defect in a 2D semiconductor or insulator", "host": "monolayer MoS₂ (2H) under 2% biaxial tension", "formula": "MoS2", "defect": "an adatom of Al", "symbol": "Al_ad", "series": ["Adatoms on monolayer MoS₂ under 2% biaxial tension, with what is put in changing", "Al_ad in monolayer MoS₂, with the biaxial strain changing"], "method": "Plane-wave PAW DFT in our DFT code, on a free-standing monolayer that repeats only in its plane, with no symmetry and no vibrations. r²SCAN+rVV10 made 81 rough relaxations in a cell of 48 sites at one k-point, from different sites, remade bonds, random moves and net spins, and from the lowest neutral shapes among 120 relaxations in a learned potential. The search had no starts from the learned potential PET-MAD. In 3,051 other cases its starts gave a neutral form over 0.1 eV (4% of a typical gap) below the other first starts' in 1.0%, and such a form of another defect in 2.4%. That test covered only neutral states. r²SCAN+rVV10 relaxed the lowest few at each charge in the main cell of 108 sites at Γ, and HSE06, which has no dispersion here, relaxed the lowest few of those, and each charge's shape at the next. r²SCAN+rVV10 also tried HSE06's lowest. rev-vdW-DF2 relaxed only r²SCAN+rVV10's lowest, or failing that HSE06's. Each of these three functionals has its own lattice, which is strained and held. Forces were brought under 0.025 eV/Å. The charges from −2 to +2 were tried. The screened hybrid is a single point on HSE06's structure. It is r²SCAN with a share of exact exchange that follows the sheet's calculated screening, from 6% at short range to 100% at long range. Spin–orbit coupling is only in the values that name it, which are single points with any moment along the normal. Each listed charge's lowest state in the main cell was tested by our DFT code's search for lower electronic states. A charged cell is corrected to a lone defect by our own form of the dielectric-slab correction (after Komsa and others, Phys. Rev. X 4, 031044), with r²SCAN+rVV10's static polarisabilities and the far atoms' potentials.", "lab_check_and_known_error": "This kind missed its lab check for levels, sites and ionisation energies, and passed it for the type of doping. The levels were measured by tunnelling in Mo and W dichalcogenides on substrates, while these sheets are free, and are themselves uncertain by 0.1 to 0.35 eV. With spin–orbit shifts added, HSE06's one-electron levels missed 21 measured depths by 0.30 eV on average (14% of the gap, against a mark of 10%), mostly by being shallower, and ordered 87% of clearly different pairs rightly. Its charge transition levels missed 12 by 0.29 eV (15%), the screened hybrid's by 0.27 (14%), and both ordered only 55% rightly. HSE06 had the measured type of doping in 24 of 26 cases, and the site, shape or spin in 10 of 14, some of them measured on thicker crystals, and two hosts' ionisation energies missed by 3% on average. Before doubtful measurements were set aside those were 25 of 29, 10 of 15 and, for three hosts, 6%. No formation energy was checked against a measurement. In r²SCAN+rVV10, and mostly in Mo and W dichalcogenides, a cell about twice as large moved formation energies and levels by 0.02 eV on average (under 1% of the mean energy or gap), though a shallow carrier's can move by 0.2. In that functional VASP repeated 49 formation energies to 0.02 eV on average (0.7% of their mean size), and 99 levels to under 0.01 eV (0.3% of the gap). In 59 cases from across this kind, a search with three times the starts found an HSE06 state that was over 0.1 eV lower (4% of a typical gap) at 10 of 195 charges, by up to 0.85 eV, though at none in a Mo or W dichalcogenide.", "definitions": "A defect counts as named while its guests stay near their sites and no other atom leaves its own by most of a bond. Other defects of the same atoms, such as swaps, weren't searched in full. Charge transition levels are thermodynamic, between the lowest shapes and spins found at each charge, and include the weakly screened energy of charging a sheet in vacuum. Of the band gaps, only the screened hybrid's and G₀W₀'s have that energy too, so a level just beyond another method's edge (a negative depth) can be inside a free sheet's gap. The screened hybrid's depths can be a few tenths of an eV too large, as its gap is mostly wider than G₀W₀'s and lacks spin–orbit coupling. A substrate or a dielectric would narrow the gap, and make donors and acceptors shallower. A carrier spreads over the cell if its mean weight on the outer half of the atoms is over 60% of that on all. A charge that is only such a carrier isn't counted, and a method that doesn't hold a charge has no value for its levels. A defect that is positive at mid-gap acts as a donor, and one that is negative as an acceptor, while a neutral one may still be a deep trap. There two charges are given where a level lies within 0.1 eV, and a neutral defect's spread carrier counts as given up. The screening length is 2π times the in-plane polarisability. One-electron levels are Kohn–Sham eigenvalues above that method's valence band, aligned by the far atoms with no charge correction. They're among the ten bands on either side of the last filled one, less those that spread over the cell. Without spin or spin–orbit coupling each holds two electrons. HSE06's solid reservoirs have r²SCAN+rVV10's cells, which are scaled to its own minimum unless they hold layers, chains or molecules. In a limit that is rich in one of the host's elements, the monolayer sets the other's, and no further compound is considered. A method in which the monolayer is unstable against its elements has no such limits. Heights count from the bent sheet, and nearest atoms are in Å from the defect's middle, with z along the normal. Moments are Hirshfeld's. A small v is a vacancy.", "notes": ["In r²SCAN+rVV10 the level to the charge +2 lies well inside the valence band, and isn't listed.", "At the charge -1, r²SCAN+rVV10 didn't hold a further electron at the defect.", "At the charge -2, r²SCAN+rVV10 didn't hold a further electron at the defect."], "host_values": {"lattice_constants_Å": {"HSE06": [3.213], "r²SCAN+rVV10": [3.236], "rev-vdW-DF2": [3.233]}, "bonds_in_HSE06_Å": {"Mo–S": [2.4]}, "band_gap_eV": {"HSE06": 1.75, "screened hybrid": 2.24, "r²SCAN+rVV10": 1.29, "rev-vdW-DF2": 1.31, "r²SCAN+rVV10 with spin–orbit coupling": 1.29}, "valence_band_from_the_vacuum_eV": {"HSE06": -6.28, "screened hybrid": -6.51, "r²SCAN+rVV10": -6.02, "rev-vdW-DF2": -6.06, "r²SCAN+rVV10 with spin–orbit coupling": -6.01}, "static_screening_length_in_r²SCAN+rVV10_Å": 43.9, "formation_energy_eV_per_formula_unit": {"HSE06": -2.88, "r²SCAN+rVV10": -2.74, "rev-vdW-DF2": -2.64}}, "formation_energy_when_neutral_eV": {"caution": "Some of these results are doubtful; see the notes after them.", "from fcc Al": {"HSE06": 1.73, "r²SCAN+rVV10": 1.74, "rev-vdW-DF2": 1.44}, "notes_on_the_results": {"caution": ["A carrier spreads over the cell, so this value depends on the cell's size. In r²SCAN+rVV10 it moves by +0.23 eV from Γ to the zone's boundary."]}}, "energy_released_as_the_free_neutral_atom_joins_the_sheet_eV": {"HSE06": 1.69, "r²SCAN+rVV10": 1.99, "rev-vdW-DF2": 1.91}, "charge_with_the_Fermi_level_at_mid_gap": {"HSE06": "+1", "screened hybrid": "+1", "r²SCAN+rVV10": "+1", "rev-vdW-DF2": "+1"}, "charges_stable_within_the_gap": {"HSE06": [1, 0], "screened hybrid": [1, 0]}, "charge_transition_levels": [{"transition": "(+1/0)", "caution": "Some of these results are doubtful; see the notes after them.", "from_the_vacuum_eV": {"HSE06": -5.03, "screened hybrid": -5.01, "r²SCAN+rVV10": -5.14, "rev-vdW-DF2": -5.14, "r²SCAN+rVV10 with spin–orbit coupling": -5.14}, "above_the_valence_band_eV": {"HSE06": 1.25, "screened hybrid": 1.49, "r²SCAN+rVV10": 0.87, "rev-vdW-DF2": 0.92, "r²SCAN+rVV10 with spin–orbit coupling": 0.87}, "below_the_conduction_band_eV": {"HSE06": 0.5, "screened hybrid": 0.74, "r²SCAN+rVV10": 0.42, "rev-vdW-DF2": 0.39, "r²SCAN+rVV10 with spin–orbit coupling": 0.42}, "notes_on_the_results": {"caution": ["A carrier spreads over the cell, so this is a shallow, band-like level whose depth is mostly set by the cell's size, above all in the screened hybrid. In r²SCAN+rVV10 it moves by +0.22 eV from Γ to the zone's boundary."]}}], "agreement_of_the_methods": "HSE06, r²SCAN+rVV10 and rev-vdW-DF2 agree on the sign of the formation energy from the elements, and span 0.30 eV, or 17% of the largest. HSE06, screened hybrid, r²SCAN+rVV10 and rev-vdW-DF2 agree on its charge at mid-gap. From the vacuum, the 4 functionals' (+1/0) levels span 0.13 eV, or 7% of HSE06's gap.", "states": [{"charge": 1, "method": "HSE06", "net_spin_μB": 0, "structure": "One Al lies 1.88 Å beyond the sheet's outer plane of atoms, in line with a site of Mo along the normal, with 3 S at 2.66 Å and 1 Mo at 3.39 Å.", "Bader_charges_e": ["Al +0.97"], "one_electron_levels_in_the_gap_eV": {"HSE06": [], "r²SCAN+rVV10 with spin–orbit coupling": []}, "charge_correction_eV": 0.83, "nearest_atoms": ["Al 0.00 0.00 3.44", "S 0.00 1.88 1.57", "S 1.63 -0.94 1.57", "S -1.63 -0.94 1.57", "Mo 0.00 0.00 0.05"], "next_states_found": [{"higher_by_eV": {"HSE06": 0.22}, "net_spin_μB": 0, "structure": "One Al lies 1.97 Å beyond the sheet's outer plane of atoms, in a hollow, with 3 S at 2.71 (×2) and 2.72 Å."}]}, {"charge": 0, "method": "HSE06", "net_spin_μB": 1, "structure": "One Al lies 1.80 Å beyond the sheet's outer plane of atoms, in line with a site of Mo along the normal, with 3 S at 2.61 Å and 1 Mo at 3.31 Å.", "largest_moments_μB": ["Mo 0.20", "Mo 0.10", "Mo 0.10", "Mo 0.10", "Mo 0.09", "Mo 0.09", "Mo 0.09"], "Bader_charges_e": ["Al +0.97"], "electrons_spread_over_the_cell": 1, "one_electron_levels_in_the_gap_eV": {"HSE06": [], "r²SCAN+rVV10 with spin–orbit coupling": []}, "nearest_atoms": ["Al 0.00 0.00 3.36", "S 0.00 1.89 1.56", "S 1.64 -0.95 1.56", "S -1.64 -0.95 1.56", "Mo 0.00 0.00 0.05"], "next_states_found": [{"higher_by_eV": {"HSE06": 0.22}, "net_spin_μB": 1, "structure": "One Al lies 1.88 Å beyond the sheet's outer plane of atoms, in a hollow, with 3 S at 2.65 Å."}]}], "lowest_neutral_shapes_of_the_search": [{"method": "r²SCAN+rVV10, roughly, in the small cell", "above_the_lowest_eV": 0.0, "net_spin_μB": 1, "structure": "One Al lies 1.73 Å beyond the sheet's outer plane of atoms, in line with a site of Mo along the normal, with 3 S at 2.57 Å and 1 Mo at 3.25 Å."}, {"method": "r²SCAN+rVV10, roughly, in the small cell", "above_the_lowest_eV": 0.22, "net_spin_μB": 1, "structure": "One Al lies 1.78 Å beyond the sheet's outer plane of atoms, in a hollow, with 3 S at 2.58 (×2) and 2.60 Å."}], "run_times": ["r²SCAN+rVV10 single point in our DFT code (48 atoms): 21 s on 4 vCPUs (Intel Xeon).", "r²SCAN+rVV10 rough relaxations of the search, up to eight in turn, in our DFT code, 14 runs (49 atoms): 65 to 4,112 s each on 4 vCPUs (AMD EPYC 9755).", "relaxations with a learned potential, and not DFT (49 atoms): 2 s on one shared H100.", "r²SCAN+rVV10 single point in our DFT code, 4 runs (108 to 109 atoms): 36 to 196 s each on 16 vCPUs (AMD EPYC 9755, Intel Xeon).", "r²SCAN+rVV10 relaxation in our DFT code, 10 runs (109 atoms): 71 to 443 s each on 16 vCPUs (AMD EPYC 9755, Intel Xeon 6975P-C).", "HSE06 single point in our DFT code (108 atoms): 9 s on one H200.", "HSE06 relaxation in our DFT code, 4 runs (109 atoms): 10 to 24 s each on one H100.", "HSE06 search for a lower electronic state in our DFT code, 2 runs (109 atoms): 36 to 52 s each on one H100.", "r²SCAN+rVV10 search for a lower electronic state in our DFT code, 2 runs (109 atoms): 421 to 474 s each on 16 vCPUs (AMD EPYC 9755).", "screened hybrid single point in our DFT code (108 atoms): 485 s on 16 vCPUs (AMD EPYC).", "screened hybrid single point with a search for a lower electronic state in our DFT code, 2 runs (109 atoms): 31 to 104 s each on one H100.", "rev-vdW-DF2 single point in our DFT code (108 atoms): 69 s on 16 vCPUs (Intel Xeon).", "rev-vdW-DF2 relaxation with a search for a lower electronic state in our DFT code, 2 runs (109 atoms): 74 to 229 s each on 16 vCPUs (AMD EPYC 9755).", "r²SCAN+rVV10 spin–orbit single point in our DFT code (108 atoms): 188 s on 32 vCPUs (Intel Xeon).", "r²SCAN+rVV10 spin–orbit single point with a search for a lower electronic state in our DFT code, 2 runs (109 atoms): 15 to 48 s each on one H100."]}